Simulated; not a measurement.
{"title": "A matched pair for the selective deposition of HfO₂: HfCl₄, with BuSH as the inhibitor, on TaN(100) and on SiO₂", "precursor": "HfCl₄ [hafnium tetrachloride]", "inhibitor": "BuSH [butanethiol]", "co-reactant": "H₂O [water]", "series": ["Selective deposition: HfCl₄ [hafnium tetrachloride], after BuSH [butanethiol], on two surfaces. The first is each member in turn, and the second is amorphous SiO₂ with 4.1 OH per nm²", "Selective deposition: each precursor, after BuSH [butanethiol], on two surfaces. The first is bare cubic TaN(100), distorted, and the second is amorphous SiO₂ with 4.1 OH per nm²", "Selective deposition: HfCl₄ [hafnium tetrachloride], after each inhibitor, on two surfaces. The first is bare cubic TaN(100), distorted, and the second is amorphous SiO₂ with 4.1 OH per nm²"], "method": "Plane-wave PAW DFT, on periodic slabs. Learned potentials quenched any glass and proposed the poses and paths, and r²SCAN+rVV10 refined the lowest, so it gives the structures, bond lengths and charges. The other functionals' energies are single points on those structures, with hybrids only where the slab has a gap. A lower pose or path may exist, and only a few sorts of first reaction were searched. On a layer those were up to three sorts at what is left of the surface, and one attack on the inhibitor.", "known_errors": "Such calculations failed our test of whether they predict a measured selectivity. A kinetic rule, which we fixed beforehand, turned their energies into a call of growth on one surface, on the other, or with no selectivity. It was right for 22 of 50 published cases (44%), where always saying “no selectivity” is right for 25. Of the 25 selective cases it got 6 and had 3 backwards, and it called 9 of the other 25 selective. Where all the functionals agreed it was right for 19 of 38. On 24 further cases it got 11, as does that same guess. This tests the slabs, the energies and that rule together, and says nothing of any one energy's accuracy. The simpler comparisons of rates that are given here weren't tested themselves, and neither they nor the methods' agreement should be read as a forecast of whether or where a film grows. Each surface is one small, ideal patch, which is taken to stay as it is. A rate is that of the most reactive site that was found, however scarce, so a face with few such sites can seem as reactive as one with many. Steps, grain boundaries, dirt, later reactions, the precursor's decomposition in the gas and the growth of nuclei are left out, so a ratio of first steps' rates isn't a film's selectivity. This method's transition states missed our check against measurements: r²SCAN+rVV10 put 18 of 19, mostly of small molecules on silicon and metals, lower against the gas than experiments do, and was off by 0.38 eV on average (76% of their mean size, or 3.7 decades in a rate at 250 °C), and rev-vdW-DF2 by 0.30 eV (59%). A second check judged r²SCAN+rVV10's mean errors by pass marks that we fixed beforehand. Its measurements are mostly of small molecules, and its desorptions mostly of weakly bound ones, near 200 K. The 55 free-energy barriers to desorption from metals were 22% off, mostly too high, which passes, but is no better than guessing one value for all (rev-vdW-DF2 was 30% off, mostly too low, and misses). Without Au and Ag r²SCAN+rVV10's error is 32%, which would miss. The 31 on bare oxides and graphite were 18% off, which passes (rev-vdW-DF2 was 29% off, and misses). The 20 prefactors of desorption were 1.5 decades off, mostly too high, which only just passes, but is no better than guessing one value for all. The 16 free-energy barriers to a first reaction on metals were 26% off, mostly too low, which misses (rev-vdW-DF2 was 26% off, mostly too low, and misses). The 14 free-energy barriers to a layer's decomposition on metals were 51% off, mostly too high, which misses, and is no better than guessing one value for all (rev-vdW-DF2 was 50% off, and misses). The worst was four times too high, in a perfect layer that left its fragments no free site, and 3 more layers gave no value. The 10 chances that a precursor reacts at a collision were 4.2 decades off, too high in 8, which misses, and is no better than guessing one value for all (rev-vdW-DF2 was 4.0 decades off, too high in 8, and misses). About half of those references are our estimates from the dose that saturates a face, whereas the calculation is for its best site. The 12 chances that H₂ or CH₄ reacts at a collision with a metal were 1.6 decades off, too high in 12, which passes (rev-vdW-DF2 was 1.0 decades off, too high in 10, and passes). The 43 full layers' densities were 27% off, which misses. On metals the outcome was right for 42 of 43 molecules that react on heating, and 18 of 27 that leave whole, which misses. Another 5 of its slowest cases hadn't ended. No rate was checked for a precursor of Mo, Ru or Hf, on a native oxide, or for any precursor on a layer. The TaN(100) slab isn't in its lowest form. The values here count from the slab as it was prepared, unless they say otherwise. We didn't test whether a state has taken a lower form. Our TaN(100) has only three planes, which may be too few. The SiO₂ slab isn't in its lowest form. The values here count from the slab as it was prepared, unless they say otherwise.", "definitions": "Energies are electronic ones, in eV, with no zero-point term. A binding energy, a top and a reaction energy count from the surface and the molecule apart, and are negative where they lie lower. A reaction's top is its highest saddle, or what stands in for one, and its products may lie higher still. Its barrier is that top above the whole molecule's bound state, as it's given. No barrier was searched between that state and the gas or a path's start, so the desorption barrier is taken as the binding's size. A reaction's values are those of the site where its path was followed, and its product may lie lower at another. A table of the fastest reaction's rates takes each method's own fastest at each temperature. But on a layer each reaction's way in from the gas was followed too, and gives the top where it's the harder step. A layer's loss counts from the intact layer, with any co-reactant apart. It's that of one of the better-held molecules, so a weaker one may go sooner, and the last ones later. A method that has no value for it is given r²SCAN+rVV10's in the fates. Those and the uptakes are a freshly dosed layer's, before any co-reactant. A star marks what is bound to the surface, and ·H a molecule or ligand that has taken up a hydrogen.", "rates": {"about": "Rates are by transition-state theory, from each named method's energies on r²SCAN+rVV10's structures, with a value for each temperature. The spread is the range of the methods' logarithms. rev-vdW-DF2 and optB88-vdW are close kin, so their agreement shows little. Gases are ideal, with their translation, rigid rotation, symmetry number and spin. Calculated vibrations are r²SCAN+rVV10's harmonic ones, of the whole molecule and of the surface's light atoms that it engages. A small imaginary one counts as real, and any under 50 cm⁻¹ is raised to that. Estimated vibrations come from a rule of ours, which turns a gas's rigid motions into soft vibrations and is fitted to calculated ones, so their prefactors are only typical ones. On 919 calculated states, most of them outside that fit, it misses the free energy's thermal part by 12% on average (about 13-fold in a rate at 280 °C), and by far more with bulky ligands, so it's shifted to match a like calculated state where there is one. Every site is taken to cover 0.2 nm², to match the calculated one, to ignore its neighbours and to trap each molecule that strikes it while it's empty. Desorption follows from that by detailed balance. “At once” marks a constant over kT/h, about 10¹³ s⁻¹, where this theory fails and no spread is given. A reaction's rate is how fast an unreacted site is converted for good, if that were its only reaction. A product can fall back until its by-product leaves, or until a further step uses it up, which is assumed to take a second. Only the time that a site spends unreacted is counted, so a rate can exceed that step's. A layer's group that leaves as a molecule counts as lost only once it's in the gas. An H atom that splits off an arriving molecule on a metal is assumed not to return. The rate includes the wait for a molecule, so it can't exceed the collisions, and methods that all reach that limit may still differ on the barrier. Tunnelling, other conformers and a weakly bound molecule's free gliding are left out, so the spread isn't the whole error. These are single steps on an ideal face, and not rates of growth.", "celsius": [150, 250, 350], "pressures_Pa": {"precursor": 10, "inhibitor": 100, "co-reactant": 100}}, "surfaces": {"TaN(100)": {"is": "bare cubic TaN(100), distorted", "note": "Real cubic TaN has vacancies. This perfect, thin slab distorts, which lifts one top N in four and lowers the energy by about 0.17 eV for each top Ta. That pattern is this cell's, not a measured one, and an adsorbate can change it.", "work_function_eV": {"r²SCAN+rVV10": 3.34}}, "SiO₂": {"is": "amorphous SiO₂ with 4.1 OH per nm²", "note": "This is one patch of 1.5 nm² of one glass, whose sites differ from each other and from other patches'. It has strained small rings, and hollows about 5 Å deep.", "slab's_band_edges_from_the_vacuum_eV": {"r²SCAN+rVV10": {"highest_filled": -8.15, "lowest_empty": -1.93}, "HSE06-D3(BJ)": {"highest_filled": -9.09, "lowest_empty": -1.75}}}}, "precursor_on_the_clean_surfaces": {"TaN(100)": {"cell": "1.54 nm², 96 atoms before the gas, 3×3 k-points and 510 eV", "whole_molecule": {"held_by": "1 bond between its Hf and the face's N and 4 bonds between its Cl and the face's Ta", "shortest_distances_Å": {"its Hf to the face's N": 2.07, "its Cl to the face's Ta": 2.53}, "its_most_stretched_bond": "Hf–Cl, by 9%", "bader_charge_of_the_bound_molecule_e": -0.74, "binding_energy_eV": {"r²SCAN+rVV10": -4.22, "rev-vdW-DF2": -3.62, "optB88-vdW": -3.67, "spread": "0.60 eV (14%)"}, "vibrations": "calculated", "desorption": {"log10_prefactor_per_second_at_250_C": 18.7}}, "fastest_reaction_by_r²SCAN+rVV10_at_250_C": {"equation": "HfCl₄ → HfCl₃* + Cl*", "doubts": ["Some of these results are doubtful; see the notes after them."], "sort": "scission of its Hf–Cl bond", "lengths_at_its_top_Å": {"Hf–Cl, parting": 3.65}, "bader_charge_of_the_gas's_atoms_at_its_end_e": -0.91, "reaction_energy_eV": {"r²SCAN+rVV10": -3.59, "rev-vdW-DF2": -2.85, "optB88-vdW": -3.05, "spread": "0.74 eV (21%)"}, "vibrations": "calculated", "log10_prefactor_per_second_at_250_C": 13.0, "notes_on_the_results": {"doubts": ["An approximate top stands in for its transition state, so its rate is rough. By r²SCAN+rVV10 at 250 °C its product mostly falls back, so its rate rests on the assumed further step, and would be higher if that is quicker.", "Its saddle is DFT's version of a proposed path's top, and wasn't joined to the reactants and the product, so a higher one may lie on the way.", "Its reaction energy is that of a lower form of the product, to which no way was calculated."]}}}, "SiO₂": {"cell": "1.45 nm², 101 atoms before the gas, 1×1 k-points and 540 eV", "whole_molecule": {"held_by": "2 bonds between its Hf and the face's O and 2 hydrogen bonds between its Cl and the face's H", "shortest_distances_Å": {"its Hf to the face's O": 2.32, "its Cl to the face's H": 2.36}, "its_most_stretched_bond": "Hf–Cl, by 6%", "bader_charge_of_the_bound_molecule_e": -0.04, "binding_energy_eV": {"r²SCAN+rVV10": -1.32, "rev-vdW-DF2": -1.03, "optB88-vdW": -1.28, "HSE06-D3(BJ)": -1.36, "ωB97M-V": -1.44, "spread": "0.41 eV (31%)"}, "vibrations": "calculated", "desorption": {"log10_prefactor_per_second_at_250_C": 17.4}}, "fastest_reaction_by_r²SCAN+rVV10_at_250_C": {"equation": "O–H* + HfCl₄ → O–HfCl₃* + HCl", "sort": "exchange of its Cl with the face's O–H", "lengths_at_its_top_Å": {"O–H, parting": 1.39, "H–Cl, forming": 1.43, "Hf–O, forming": 2.1}, "reaction_energy_with_the_by_product_in_the_gas_eV": {"r²SCAN+rVV10": -0.56, "rev-vdW-DF2": -0.43, "optB88-vdW": -0.59, "HSE06-D3(BJ)": -0.66, "ωB97M-V": -0.67, "spread": "0.24 eV (43%)"}, "desorption_barrier_of_the_by_product_eV": {"r²SCAN+rVV10": 0.5, "rev-vdW-DF2": 0.4, "optB88-vdW": 0.49, "HSE06-D3(BJ)": 0.43, "ωB97M-V": 0.49, "spread": "0.10 eV (20%)"}, "vibrations": "calculated", "log10_prefactor_per_second_at_250_C": 12.5}}}, "inhibitor_on_the_clean_surfaces": {"TaN(100)": {"cell": "1.54 nm², 96 atoms before the gas, 3×3 k-points and 510 eV", "doubts": ["Some of these results are doubtful; see the notes after them."], "whole_molecule": {"held_by": "1 bond between its S and the face's Ta", "shortest_distances_Å": {"its S to the face's Ta": 2.63}, "bader_charge_of_the_bound_molecule_e": -0.03, "binding_energy_eV": {"r²SCAN+rVV10": -1.38, "rev-vdW-DF2": -1.22, "optB88-vdW": -1.32, "spread": "0.16 eV (12%)"}, "vibrations": "calculated", "desorption": {"log10_prefactor_per_second_at_250_C": 17.8}}, "fastest_reaction_by_r²SCAN+rVV10_at_250_C": {"equation": "BuSH → SBu* + H*, by S–H scission, on the face's metal atoms", "doubts": ["Some of these results are doubtful; see the notes after them."], "sort": "scission of its S–H bond on the face's metal atoms", "lengths_at_its_top_Å": {"S–H, parting": 1.59}, "bader_charge_of_the_gas's_atoms_at_its_end_e": -1.01, "vibrations": "calculated", "log10_prefactor_per_second_at_250_C": 13.0, "notes_on_the_results": {"doubts": ["Its reaction energy is that of a lower form of the product, to which no way was calculated."]}}, "other_reactions": [{"equation": "BuSH → SBu* + H*, by S–H scission, with the H going to the face's N"}, {"equation": "BuSH → SH* + C₄H₉*", "doubts": ["Some of these results are doubtful; see the notes after them."], "notes_on_the_results": {"doubts": ["Its reaction energy is that of a lower form of the product, to which no way was calculated."]}}], "notes_on_the_results": {"doubts": ["The single point of the bound molecule has a force of 0.15 eV/Å, where the run that made its structure had 0.03. That run had no spin, and the single point has moments."]}}, "SiO₂": {"cell": "1.45 nm², 101 atoms before the gas, 1×1 k-points and 540 eV", "whole_molecule": {"held_by": "2 hydrogen bonds between its S and the face's H", "shortest_distances_Å": {"its S to the face's H": 2.17}, "bader_charge_of_the_bound_molecule_e": 0.09, "binding_energy_eV": {"r²SCAN+rVV10": -0.94, "rev-vdW-DF2": -0.9, "optB88-vdW": -1.14, "HSE06-D3(BJ)": -1.03, "ωB97M-V": -0.94, "spread": "0.24 eV (26%)"}, "vibrations": "calculated", "desorption": {"log10_prefactor_per_second_at_250_C": 17.4}}, "fastest_reaction_by_r²SCAN+rVV10_at_250_C": {"equation": "OH* + BuSH → SBu* + H₂O", "sort": "condensation of its S–H with the face's O–H group", "lengths_at_its_top_Å": {"S–H, parting": 1.68, "Si–O, parting": 1.74, "H–O, forming": 1.16, "Si–S, forming": 2.47}, "desorption_barrier_of_the_by_product_eV": {"r²SCAN+rVV10": 0.2, "rev-vdW-DF2": 0.06, "optB88-vdW": 0.13, "HSE06-D3(BJ)": 0.06, "ωB97M-V": 0.17, "spread": "0.14 eV (70%)"}, "vibrations": "calculated", "log10_prefactor_per_second_at_250_C": 11.9}, "other_reactions": [{"equation": "BuSH → SBu* + H*, by S–H scission, opening one of the face's Si–O bonds", "notes_on_the_results": {"doubts": ["At 250 °C its product mostly falls back.", "A path with a saddle 0.12 eV lower was passed over, for its poorer product or its other stages."]}}]}}, "inhibitor_layers": {"SiO₂": {"form": "a layer of C₄H₉S from BuSH, held by S–Si bonds, in place of some of the face's OH (BuSH + OH* → C₄H₉S* + H₂O)", "molecules_in_the_cell": 5, "molecules_per_nm2": 3.4, "height_Å": 3.5, "bonds_to_the_face": {"S–Si": {"for_each_molecule": 1.0, "mean_Å": 2.11}}, "share_of_the_face_hidden_from_above": 0.94, "widest_opening_from_above_Å": 1.6, "widest_opening_with_one_missing_Å": 2.4, "face's_protons_left_in_the_cell": {"O–H": 1}, "energy_of_adding_the_first_eV": {"r²SCAN+rVV10": 0.24, "rev-vdW-DF2": 0.19, "optB88-vdW": 0.06, "HSE06-D3(BJ)": 0.06, "ωB97M-V": 0.2, "spread": "0.18 eV (75%)"}, "notes_on_the_results": {"doubts": ["By r²SCAN+rVV10 this form wouldn't be taken up in 100 s at 100 Pa and then stay for a second, between 100 and 300 °C, so the layer may not form.", "At 200 °C, with the inhibitor at 100 Pa and what it gives off at 0.1 Pa, this layer's free energy is about 1.7 eV a cell above that of the clean face, by r²SCAN+rVV10 and a lone molecule's thermal terms. So it would fill only with more of the inhibitor, or less of that gas."]}}}, "precursor_on_a_full_layer": {"TaN(100)": {"cell": "1.54 nm², with 208 atoms in the slab and its layer, 3×3 k-points and a cutoff of 510 eV", "not_searched": ["The products of scission of its Hf–Cl bond didn't keep their bonds as DFT relaxed them."], "whole_molecule": {"held_by": "no bond or hydrogen bond, going by distances", "shortest_distances_Å": {"its Hf to an inhibitor's H": 2.82}, "height_of_its_Hf_above_the_undisturbed_layer's_highest_heavy_atom_Å": 3.3, "bader_charge_of_the_bound_molecule_e": 0.0, "binding_energy_eV": {"r²SCAN+rVV10": -0.33, "rev-vdW-DF2": -0.27, "optB88-vdW": -0.42, "spread": "0.15 eV (45%)"}, "vibrations": "estimated"}}, "SiO₂": "It wasn't calculated, since this layer isn't shown to stay at any of these temperatures, by any of the methods."}, "precursor_on_a_layer_with_one_molecule_missing": {"TaN(100)": {"cell": "1.54 nm², with 194 atoms in the slab and its layer, 3×3 k-points and a cutoff of 510 eV", "not_searched": ["The products of scission of its Hf–Cl bond didn't keep their bonds as DFT relaxed them."], "whole_molecule": {"held_by": "no bond or hydrogen bond, going by distances", "shortest_distances_Å": {"its Cl to an inhibitor's H": 2.87}, "height_of_its_Hf_above_the_undisturbed_layer's_highest_heavy_atom_Å": 1.9, "bader_charge_of_the_bound_molecule_e": 0.01, "binding_energy_eV": {"r²SCAN+rVV10": -0.43, "rev-vdW-DF2": -0.38, "optB88-vdW": -0.57, "spread": "0.19 eV (44%)"}, "vibrations": "estimated"}}, "SiO₂": "It wasn't calculated, since this layer isn't shown to stay at any of these temperatures, by any of the methods."}, "comparison": {"about": "These are calculated steps on ideal slabs, and no forecast of whether or where a film grows, even where the methods agree. A rule that we built on such steps called 22 of 50 published cases of selective deposition rightly (44%), where always saying “no selectivity” gets 25. What follows comes from the same states as the rates above. The precursor's uptake is how often an empty site gains it for at least a second. Where the bound molecule stays that long, every collision is assumed to count, less any that a calculated saddle before that state turns back. Otherwise it's the collisions times the chance of its likeliest reaction that leaves its central atom there. It has a range where a product can fall back or carry that atom off, or where the whole molecule, if it ignored its neighbours, would fill most sites but leaves within a second, as the further step that uses that state up takes a second or no time. Where r²SCAN+rVV10 has a by-product leave within that second, its calculated exit is the further step, and gives no range. By our own criterion the inhibitor stays where a lone molecule takes the layer's form within 100 s at 100 Pa, and then can't return to the gas within a second. A form that loses an H to a metal, or an acidic one to a bare metallic nitride's N or a metal's adsorbed O (whose hop to the metal is assumed), stays instead unless it's over 0.2 eV uphill in free energy, with that H adsorbed or gone as H₂ at 0.1 Pa, and always where we lack the H's energy. The layer is then taken to be complete, unless heat removes one of its molecules, or takes one over the top of a scission on a metal (other than a β hydrogen's), within a second, which may only thin it, and the precursor then has no rate. Nor has it where a form that wouldn't last crosses such a top, or loses one of two fragments other than H, sooner than it returns to the gas. Otherwise, where no form stays the surface is taken to be clean, though a few molecules may still break there, and where only another form does, whose layer wasn't calculated, the precursor has no rate. A layer is full by our own cut-off on what a further molecule gains, and a missing molecule's site is as it was before the inhibitor came. Further bonds, cross-links and reactions of a molecule's leftover ligands are left out, and only a few sorts of loss were searched. A form that has given off a by-product is assumed not to return, though on a hydroxylated oxide it might, by taking a neighbouring OH's proton.", "the_inhibitor's_fate": {"TaN(100)": {"r²SCAN+rVV10": ["stays", "stays", "stays"], "rev-vdW-DF2": ["stays", "stays", "stays"], "optB88-vdW": ["stays", "stays", "stays"]}, "SiO₂": {"r²SCAN+rVV10": ["reacts too slowly to stay", "reacts too slowly to stay", "reacts too slowly to stay"], "rev-vdW-DF2": ["reacts too slowly to stay", "reacts too slowly to stay", "reacts too slowly to stay"], "optB88-vdW": ["reacts too slowly to stay", "reacts too slowly to stay", "reacts too slowly to stay"], "HSE06-D3(BJ)": ["reacts too slowly to stay", "reacts too slowly to stay", "reacts too slowly to stay"], "ωB97M-V": ["reacts too slowly to stay", "reacts too slowly to stay", "reacts too slowly to stay"]}}, "log10_of_the_precursor's_uptake_on_TaN(100)_over_that_on_SiO₂": {"without the inhibitor": {"r²SCAN+rVV10": [0.0, 0.0, 0.0], "rev-vdW-DF2": [0.1, 0.4, 1.0], "optB88-vdW": [0.0, 0.0, 0.1], "spread": [0.1, 0.4, 1.0]}}, "at_250_C": {"the inhibitor": "By r²SCAN+rVV10, on TaN(100) the inhibitor stays, and on SiO₂ it reacts too slowly to stay.", "without the inhibitor": "By r²SCAN+rVV10, on TaN(100) the precursor binds by 4.2 eV and stays, and is assumed to be taken up at every collision, which is an upper limit, as any barrier on its way in is left out. On SiO₂ the precursor is taken up by reacting (O–H* + HfCl₄ → O–HfCl₃* + HCl), at about 10^4 s⁻¹. Its calculated uptake is within tenfold on the two by all 3 methods. It's over 1 s⁻¹ on both by all 3 methods."}}, "run_times": {"about": "Measured hours of all the calculations that this pair draws on, most of which other records share. A card is a GPU.", "programs": ["dft", "dft", "PET-MAD-S 1.6.0", "dft-python", "simple-dftd3 1.7"], "r²SCAN+rVV10": {"core_hours": 6176.14}, "rev-vdW-DF2": {"core_hours": 324.96}, "optB88-vdW": {"core_hours": 373.63}, "HSE06-D3(BJ)": {"core_hours": 0.25, "card_hours": 0.11}, "ωB97M-V": {"core_hours": 0.73, "card_hours": 0.2}, "searches, and other runs": {"core_hours": 951.68, "card_hours": 0.21}}}